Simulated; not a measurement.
{"formula": "Mg16GaAl12", "space_group": "Cm", "property": "Bader charges", "method": {"name": "r²SCAN, with Bader's analysis of the density", "program": "our DFT code", "known_error": "In our tests on over 100 crystals, our DFT code's and VASP's mean charges of an element differed by 0.01 e in the median, and by about 0.3 e at most, in perchlorates, where our DFT code's match a calculation with all the electrons."}, "notes": ["Sites are numbered by element in the order of the structure's list, and are given only where an element's atoms differ by 0.05 e or more.", "A Bader charge is not an oxidation state: in a salt it's usually smaller, and in an alloy it also counts how the atoms share the space.", "Our own script averages the atoms' charges, and gives any maximum of the density on a bond between two like atoms of a non-metal or metalloid to those atoms.", "Electrons between the atoms, as in an electride, count as an atom's unless the density has a maximum there."], "caution": "The crystal's structure or ground state is in some doubt; see the notes after the results.", "structure": {"cell": {"a": 10.426, "b": 14.62, "c": 8.994, "beta": 124.27}, "sites": [["Mg", "2a", 0, 0, 0], ["Mg", "2a", 0.0051, 0, 0.3504], ["Mg", "2a", 0.315, 0, 0.0572], ["Mg", "2a", 0.3583, 0, 0.6808], ["Mg", "4b", 0.0174, 0.3091, 0.6629], ["Mg", "4b", 0.0436, 0.3641, 0.3536], ["Mg", "4b", 0.2024, 0.2018, 0.0291], ["Mg", "4b", 0.3305, 0.3243, 0.356], ["Mg", "4b", 0.3469, 0.3404, 0.7484], ["Mg", "4b", 0.4472, 0.1548, 0.9495], ["Ga", "2a", 0.6402, 0, 0.6699], ["Al", "2a", 0.6399, 0, 0.1764], ["Al", "2a", 0.821, 0, 0.5384], ["Al", "4b", 0.0965, 0.0933, 0.7143], ["Al", "4b", 0.185, 0.1856, 0.5307], ["Al", "4b", 0.2319, 0.4068, 0.9878], ["Al", "4b", 0.2694, 0.0917, 0.3363], ["Al", "4b", 0.4984, 0.314, 0.1615]], "relaxed_in": "r²SCAN", "starting_structure": "a calculated one from the Alexandria database"}, "values": {"mean_charges_e": {"Mg": 1.39, "Ga": -1.68, "Al": -1.71}, "charges_of_unlike_sites_e": {"Mg1": 1.41, "Mg2": 1.5, "Mg3": 1.36, "Mg4": 1.39, "Mg5": 1.36, "Mg6": 1.41, "Mg7": 1.39, "Mg8": 1.4, "Mg9": 1.39, "Mg10": 1.33, "Al1": -1.94, "Al2": -1.08, "Al3": -1.84, "Al4": -1.93, "Al5": -1.46, "Al6": -1.67, "Al7": -1.86}, "mean_basin_volumes_Å3": {"Mg": 8.1, "Ga": 31.9, "Al": 33.8}}, "ground_state": {"method": "r²SCAN", "program": "our DFT code", "energy_above_hull_meV_per_atom": 13, "magnetic_order": "none"}, "notes_on_the_results": {"notes": ["The remaining notes are on the crystal's structure and ground state.", "Learned potentials relaxed some other structures of this formula and put them higher, and DFT didn't calculate them, so one may still be lower."]}, "run_times": {"this_property": ["Our DFT code, r²SCAN single point with Bader charges (29 atoms, 180 k-points): 57 s on 16 vCPUs (AMD EPYC)."]}}